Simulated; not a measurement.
{"formula": "KAgF3", "space_group": "Pnma", "property": "altermagnetism and spin splitting", "method": {"name": "r²SCAN", "program": "dft", "known_error": "Its classing of a given order agreed with a second analysis for all 137 antiferromagnets in our tests, and r²SCAN overstated the largest splitting by 40% in the one metal that we set against photoemission (Yang et al., arXiv:2405.12575)."}, "notes": ["These values belong to the calculated collinear order, which may well not be the real one, and another order would have others.", "In the calculated order, spins are opposed in all of the Ag–Ag pairs at 4.17 Å and in none at 4.38 Å. The real crystal's pattern can be another.", "The remaining notes are on the crystal's structure and ground state.", "r²SCAN can choose the wrong magnetic order, or give one to a crystal that really has none."], "caution": "The crystal's structure or ground state is in some doubt; see the notes after the results.", "values": {"is_altermagnet": true, "largest_spin_moment_within_a_sphere_μB": 0.46, "wave_type": "d", "mean_splitting_in_the_top_1_eV_of_filled_states_eV": 0.003, "mean_splitting_in_the_bottom_1_eV_of_empty_states_eV": 0.0, "largest_splitting_in_those_filled_states_eV": 0.022, "is_clearly_below_other_sorts_of_order": null, "best_other_order_less_best_altermagnet_meV_per_magnetic_atom": 1.7}, "measured": ["Measured: ordered moment 0.47 μB (for Ag, give or take 0.15, at 2 K, by neutron diffraction, on a powder).", "Measured: ordered moment 0.47 μB (orthorhombic distorted perovskite, for Ag, 2 K, powder neutron diffraction)."], "structure": {"cell": {"a": 6.212, "b": 8.339, "c": 6.179}, "sites": [["K", "4c", 0.0402, 0.25, 0.4916], ["Ag", "4a", 0, 0, 0], ["F", "4c", 0.4783, 0.25, 0.5699], ["F", "8d", 0.2292, 0.5385, 0.6917]], "relaxed_in": "r²SCAN", "starting_structure": "a calculated one from the Materials Project"}, "ground_state": {"method": "r²SCAN", "program": "dft", "energy_above_hull_meV_per_atom": 0, "magnetic_order": "antiferromagnetic"}, "notes_on_the_results": {"notes": ["It is an altermagnet, of d-wave type. No translation or inversion takes one spin's atoms to the other's, but a twofold screw rotation does. So the two spins' bands are split, with a sign that changes across two surfaces through Γ. Of the orders that were searched, the best that isn't an altermagnet lies 1.7 meV per Ag higher. That compares the best order of each sort on the structure and k-points of the search's rougher runs, and so leaves out what each gains by relaxing. An order that alternates from cell to cell is no altermagnet. For each of the 7 distinct ways to double the cell, the one that is most like this order was also run, with no atom moved from this order's own relaxed structure. The lowest of those, which alternates across the (001) planes, lies 2.8 meV per Ag higher. The energy that is given for the best other order counts the lowest of the doubled cells too.", "The splittings leave out spin–orbit coupling, and are between each band and the same band of the other spin at its k-point. A mean splitting is over a mesh of 251 k-points that is skewed to keep off the planes where symmetry allows no splitting. The largest splitting found in the top 1 eV of the filled states is 0.022 eV, between −0.90 and −0.88 eV from the valence top, at a point near k = (0.45, 0.37, 0.02). Bands are paired in order of energy, which understates a splitting where they cross. Here k is in the reciprocal axes of the conventional cell.", "The remaining notes are on the crystal's structure and ground state.", "Against the structure on which the magnetic orders were first compared, the lowest one's relaxation strains the crystal by up to 2.6% and shifts atoms by up to 0.14 Å.", "Without a U, the gap in r²SCAN of a compound with moments on an open d shell can be several times too narrow."]}, "run_times": {"this_property": ["r²SCAN single point with band energies (20 atoms, 280 k-points, bands at 125 k-points, spin-polarised): 50 s on 16 vCPUs (AMD EPYC).", "r²SCAN single point, 9 runs (spin-polarised): from 14 s (20 atoms, 64 k-points) to 60 s (40 atoms, 32 k-points) on 16 vCPUs (AMD EPYC), summing to 4.6 min.", "Together these used 87 vCPU-minutes."]}}